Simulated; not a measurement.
{"series": "decomposition of an adsorbed fragment, as the crystal changes (reaction: CH₂* → CH* + H*; face: (001)-2×1; cover of the other sites: none; strain: that of growth on Si; bridging the two atoms of one dimer (Si and Si))", "what_changes": "the crystal", "about": "These values are gathered from the members' own records, and the series may have further members that aren't given here. A pair of members is compared in the methods that have both. The methods disagree on it if two put it in opposite orders, each by more than any stated margin, and it's otherwise too close to tell if one is within that margin. Signs are counted likewise. A percentage is null where the mean size is within the margin. Agreement between methods doesn't show that they're right.", "quantities": [{"quantity": "the barrier from the lowest earlier minimum on the surface to the saddle, in eV", "methods_and_checks": ["Plane-wave PAW DFT on slabs in the DFT code, with no zero-point terms. A learned potential proposed the structures, r²SCAN+rVV10 converged them, and any other method is a single point on those. This sort of step missed our check against measurements. Against a barrier that we estimated from the measured lifetime of SiH₃ on Si(001) and an assumed prefactor, with zero-point terms added and the lowest of our mechanisms, r²SCAN+rVV10 was 0.34 eV too low (36% of its size). On the same structures the error was 0.34 eV (37%) in HSE06-D3(BJ), 0.53 eV (56%) in rev-vdW-DF2, 0.40 eV (43%) in RPBE. RPBE has no dispersion term, so can put a state that dispersion binds, as it does a large adsorbed molecule, far too high. The methods' agreement is therefore also counted without it."], "members": [{"member": "Si", "note": "Its own record lists a doubt.", "r²SCAN+rVV10": 2.14, "HSE06-D3(BJ)": 2.38, "rev-vdW-DF2": 2.03, "RPBE": 2.11}, {"member": "Si₀.₅Ge₀.₅", "note": "Its own record lists a doubt.", "r²SCAN+rVV10": 2.05, "HSE06-D3(BJ)": 2.3, "rev-vdW-DF2": 1.95, "RPBE": 2.01}], "agreement": {"margin": 0.03, "all methods but RPBE": {"on_each_member's_sign": {"agree": 2, "disagree": 0}, "on_each_pair's_order": {"agree": 1, "disagree": 0}}, "all methods": {"on_each_member's_sign": {"agree": 2, "disagree": 0}, "on_each_pair's_order": {"agree": 1, "disagree": 0}}, "HSE06-D3(BJ) against r²SCAN+rVV10": {"on_each_member's_sign": {"agree": 2, "disagree": 0}, "on_each_pair's_order": {"agree": 1, "disagree": 0}, "mean_difference": 0.245, "mean_absolute_difference_as_percent_of_the_mean_size": 11.7, "mean_absolute_difference_in_changes_between_members_as_percent_of_their_mean_size": 11.1}, "rev-vdW-DF2 against r²SCAN+rVV10": {"on_each_member's_sign": {"agree": 2, "disagree": 0}, "on_each_pair's_order": {"agree": 1, "disagree": 0}, "mean_difference": -0.105, "mean_absolute_difference_as_percent_of_the_mean_size": 5.0, "mean_absolute_difference_in_changes_between_members_as_percent_of_their_mean_size": 11.1}, "RPBE against r²SCAN+rVV10": {"on_each_member's_sign": {"agree": 2, "disagree": 0}, "on_each_pair's_order": {"agree": 1, "disagree": 0}, "mean_difference": -0.035, "mean_absolute_difference_as_percent_of_the_mean_size": 1.7, "mean_absolute_difference_in_changes_between_members_as_percent_of_their_mean_size": 11.1}}}, {"quantity": "the largest rise on the whole way from the reactants to the products, any desorption included, in eV", "methods_and_checks": ["Plane-wave PAW DFT on slabs in the DFT code, with no zero-point terms. A learned potential proposed the structures, r²SCAN+rVV10 converged them, and any other method is a single point on those. This sort of step missed our check against measurements. Against a barrier that we estimated from the measured lifetime of SiH₃ on Si(001) and an assumed prefactor, with zero-point terms added and the lowest of our mechanisms, r²SCAN+rVV10 was 0.34 eV too low (36% of its size). On the same structures the error was 0.34 eV (37%) in HSE06-D3(BJ), 0.53 eV (56%) in rev-vdW-DF2, 0.40 eV (43%) in RPBE. RPBE has no dispersion term, so can put a state that dispersion binds, as it does a large adsorbed molecule, far too high. The methods' agreement is therefore also counted without it."], "members": [{"member": "Si", "note": "Its own record lists a doubt.", "r²SCAN+rVV10": 2.14, "HSE06-D3(BJ)": 2.38, "rev-vdW-DF2": 2.03, "RPBE": 2.11}, {"member": "Si₀.₅Ge₀.₅", "note": "Its own record lists a doubt.", "r²SCAN+rVV10": 2.05, "HSE06-D3(BJ)": 2.3, "rev-vdW-DF2": 1.95, "RPBE": 2.01}], "agreement": {"margin": 0.03, "all methods but RPBE": {"on_each_member's_sign": {"agree": 2, "disagree": 0}, "on_each_pair's_order": {"agree": 1, "disagree": 0}}, "all methods": {"on_each_member's_sign": {"agree": 2, "disagree": 0}, "on_each_pair's_order": {"agree": 1, "disagree": 0}}, "HSE06-D3(BJ) against r²SCAN+rVV10": {"on_each_member's_sign": {"agree": 2, "disagree": 0}, "on_each_pair's_order": {"agree": 1, "disagree": 0}, "mean_difference": 0.245, "mean_absolute_difference_as_percent_of_the_mean_size": 11.7, "mean_absolute_difference_in_changes_between_members_as_percent_of_their_mean_size": 11.1}, "rev-vdW-DF2 against r²SCAN+rVV10": {"on_each_member's_sign": {"agree": 2, "disagree": 0}, "on_each_pair's_order": {"agree": 1, "disagree": 0}, "mean_difference": -0.105, "mean_absolute_difference_as_percent_of_the_mean_size": 5.0, "mean_absolute_difference_in_changes_between_members_as_percent_of_their_mean_size": 11.1}, "RPBE against r²SCAN+rVV10": {"on_each_member's_sign": {"agree": 2, "disagree": 0}, "on_each_pair's_order": {"agree": 1, "disagree": 0}, "mean_difference": -0.035, "mean_absolute_difference_as_percent_of_the_mean_size": 1.7, "mean_absolute_difference_in_changes_between_members_as_percent_of_their_mean_size": 11.1}}}, {"quantity": "the reaction energy, in eV", "methods_and_checks": ["Plane-wave PAW DFT on slabs in the DFT code, with no zero-point terms. A learned potential proposed the structures, r²SCAN+rVV10 converged them, and any other method is a single point on those. This sort of step missed our check against measurements. Against a barrier that we estimated from the measured lifetime of SiH₃ on Si(001) and an assumed prefactor, with zero-point terms added and the lowest of our mechanisms, r²SCAN+rVV10 was 0.34 eV too low (36% of its size). On the same structures the error was 0.34 eV (37%) in HSE06-D3(BJ), 0.53 eV (56%) in rev-vdW-DF2, 0.40 eV (43%) in RPBE. RPBE has no dispersion term, so can put a state that dispersion binds, as it does a large adsorbed molecule, far too high. The methods' agreement is therefore also counted without it."], "members": [{"member": "Si", "note": "Its own record lists a doubt.", "r²SCAN+rVV10": 0.6, "HSE06-D3(BJ)": 0.7, "rev-vdW-DF2": 0.54, "RPBE": 0.67}, {"member": "Si₀.₅Ge₀.₅", "note": "Its own record lists a doubt.", "r²SCAN+rVV10": 0.44, "HSE06-D3(BJ)": 0.55, "rev-vdW-DF2": 0.41, "RPBE": 0.54}], "agreement": {"margin": 0.03, "all methods but RPBE": {"on_each_member's_sign": {"agree": 2, "disagree": 0}, "on_each_pair's_order": {"agree": 1, "disagree": 0}}, "all methods": {"on_each_member's_sign": {"agree": 2, "disagree": 0}, "on_each_pair's_order": {"agree": 1, "disagree": 0}}, "HSE06-D3(BJ) against r²SCAN+rVV10": {"on_each_member's_sign": {"agree": 2, "disagree": 0}, "on_each_pair's_order": {"agree": 1, "disagree": 0}, "mean_difference": 0.105, "mean_absolute_difference_as_percent_of_the_mean_size": 20.2, "mean_absolute_difference_in_changes_between_members_as_percent_of_their_mean_size": 6.3}, "rev-vdW-DF2 against r²SCAN+rVV10": {"on_each_member's_sign": {"agree": 2, "disagree": 0}, "on_each_pair's_order": {"agree": 1, "disagree": 0}, "mean_difference": -0.045, "mean_absolute_difference_as_percent_of_the_mean_size": 8.7, "mean_absolute_difference_in_changes_between_members_as_percent_of_their_mean_size": 18.7}, "RPBE against r²SCAN+rVV10": {"on_each_member's_sign": {"agree": 2, "disagree": 0}, "on_each_pair's_order": {"agree": 1, "disagree": 0}, "mean_difference": 0.085, "mean_absolute_difference_as_percent_of_the_mean_size": 16.3, "mean_absolute_difference_in_changes_between_members_as_percent_of_their_mean_size": 18.7}}}]}